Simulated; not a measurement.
{"formula": "Sc6As2P3Se", "space_group": "C2/m", "property": "plasma frequency and Fermi velocity", "method": {"name": "r²SCAN", "program": "The DFT code and BoltzTraP2 26.3.1", "known_error": "In our tests on 28 metals, its plasma frequencies missed the measured ones by 13% in the median and were mostly too high, most of all in the magnets Fe and FeSn, at 1.7 and 2.6 times the measured."}, "notes": ["BoltzTraP2 interpolated the bands from 262 irreducible k-points. The sums over the Fermi surface are at 300 K, without spin–orbit coupling. The plasma frequency is Drude's, unscreened. All electrons are taken to have one mean free path λ, which isn't calculated. Correlations that make electrons heavier are left out."], "structure": {"cell": {"a": 16.627, "b": 3.809, "c": 7.638, "beta": 103.42}, "sites": [["Sc", "4i", 0.1654, 0, 0.0873], ["Sc", "4i", 0.171, 0, 0.5805], ["Sc", "4i", 0.4983, 0, 0.7626], ["As", "4i", 0.3339, 0, 0.1681], ["P", "2a", 0, 0, 0], ["P", "4i", 0.3345, 0, 0.6664], ["Se", "2c", 0, 0, 0.5]], "relaxed_in": "r²SCAN", "starting_structure": "a calculated one from the Alexandria database"}, "values": {"plasma_frequency_eV": 3.36, "rms_fermi_velocity_1e5_m_per_s": 6.9, "resistivity_times_mean_free_path_1e-16_ohm_m2": 31.0, "lowest_plasma_frequency_eV": 2.97, "highest_plasma_frequency_eV": 3.63, "resistivity_times_mean_free_path_along_best_axis_1e-16_ohm_m2": 27.1, "resistivity_times_mean_free_path_along_worst_axis_1e-16_ohm_m2": 38.8}, "ground_state": {"method": "r²SCAN", "program": "dft", "energy_above_hull_meV_per_atom": 3, "magnetic_order": "none"}, "notes_on_the_results": {"notes": ["The plasma frequency is 3.63 eV along b, 3.43 normal to the ab plane and 2.97 along a, with a root mean square of 3.36. On their own k-mesh, these sums have 0.18 states per eV and atom at the Fermi level.", "The resistivity times λ is 27.1 × 10⁻¹⁶ Ω m² along b, 29.2 normal to the ab plane and 38.8 along a, with a harmonic mean of 31.0."]}, "run_times": {"this_property": ["r²SCAN single point with band energies, 3 runs (12 atoms, 200 k-points): from 13 s (bands at 86 k-points) to 20 s (bands at 320 k-points) on 16 vCPUs (AMD EPYC), summing to 46 s.", "BoltzTraP2, band interpolation and Boltzmann transport, 2 runs (12 atoms, 4 bands): 3 s (262 irreducible k-points) and 4 s (86 irreducible k-points) on 4 vCPUs (AMD EPYC).", "Together these used 13 vCPU-minutes."]}}